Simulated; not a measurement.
{"formula": "C8H12N2NiO4S", "space_group": "Pmc2_1", "property": "band gap", "method": {"name": "HSE06, without phonons or spin–orbit coupling", "program": "dft", "known_error": "In our tests on 44 magnetic insulators of 3d metals, HSE06 missed the measured gap, mostly an edge of absorption, by 0.7 eV on average, and was usually too wide."}, "notes": ["Excitations within a partly filled d shell can absorb light far below this gap.", "Coordinates of k are in the reciprocal axes of the conventional cell.", "The remaining notes are on the crystal's structure and ground state.", "r²SCAN+rVV10 can choose the wrong magnetic order, or give one to a crystal that really has none."], "caution": "The crystal's structure or ground state is in some doubt; see the notes after the results.", "structure": {"cell": {"a": 10.636, "b": 4.755, "c": 9.602}, "sites": [["N", "4c", 0.3501, 0.0531, 0], ["H", "2a", 0, 0.1456, 0.3644], ["H", "2a", 0, 0.3924, 0.7167], ["H", "4c", 0.2017, 0.4182, 0.1319], ["H", "4c", 0.2184, 0.2311, 0.4214], ["H", "4c", 0.2427, 0.0695, 0.8204], ["H", "4c", 0.3439, 0.008, 0.1034], ["H", "4c", 0.3712, 0.2619, 0.9954], ["Ni", "2b", 0.5, 0.1594, 0.4176], ["C", "2a", 0, -0.023, 0.4408], ["C", "2a", 0, 0.443, 0.1383], ["C", "4c", 0.1144, 0.1257, 0.9891], ["C", "4c", 0.1141, 0.3379, 0.0894], ["C", "4c", 0.2314, 0.0037, 0.4277], ["O", "2b", 0.5, 0.1004, 0.7483], ["O", "2b", 0.5, 0.4582, 0.5753], ["O", "4c", 0.3884, 0.4573, 0.2938], ["S", "2b", 0.5, 0.4096, 0.7284]], "relaxed_in": "r²SCAN+rVV10", "starting_structure": "a measured one from the Crystallography Open Database"}, "values": {"band_gap_eV": 4.99, "gap_type": "direct", "valence_top_at": "zone-boundary point k = (0.5, 0.5, 0)", "conduction_bottom_at": "zone-boundary point k = (0.5, 0.5, 0)", "least_direct_gap_eV": 4.99}, "ground_state": {"method": "r²SCAN+rVV10", "program": "dft", "energy_above_hull_meV_per_atom": 154, "band_gap_eV": 3.15, "magnetic_order": "ferromagnetic", "kind_of_order_is_decided_in_this_method": false}, "notes_on_the_results": {"notes": ["Both edges belong to the minority spin.", "The remaining notes are on the crystal's structure and ground state.", "The magnetic order is undecided, since the lowest states are too close to rank with confidence.", "The gap depends on the order: in r²SCAN+rVV10 and on the same k-points, another state, with opposed spins and no net moment, has a gap that is 0.06 eV wider."]}, "run_times": {"this_property": ["HSE06 single point with band energies (56 atoms, 12 k-points, bands at 4 k-points, spin-polarised): 97 s on 16 vCPUs (AMD EPYC)."]}}